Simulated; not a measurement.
{"material": "amorphous Nb₀.₈Si₀.₂O₂.₄ on Si", "family": "amorphous insulators on silicon, germanium and other cubic channels", "design": {"channel": "Si", "host": "Nb", "guest": "Si", "share": 0.2, "nitrogen": 0}, "what": "one cell of amorphous Nb₀.₈Si₀.₂O₂.₄", "formula": "Nb24O72Si6", "method": "Quenched from the melt with the learned potential PET-MAD, which also gave the vibrations, and relaxed with its cell in r²SCAN (our DFT code). The gap with vibrations is from one snapshot, so its difference from the gap at rest is noisy. A gap is at Γ. It passes over one filled level for every 20 anions, and up to as many empty ones that are spread over fewer than ten atoms. The number of empty levels that are passed over is 0 in r²SCAN, 0 in HSE06, and in dielectric-dependent PBE0 0 at rest and 2 in the snapshot. So those four gaps may not all end on the same level. With no empty level passed over in each, and the same filled ones, the gaps would be 3.63, 4.67, 5.55 and 4.88 eV. Our DFT code is version 0.2.0, and VASP is version 6.6.1, in our patched build r10. PET-MAD gives forces in two ways, as the gradient of its energy and by a quicker direct prediction, which needn't agree with it. This cell was quenched with the gradient, and the glasses in the method's own check against measurements with the direct forces. The optical permittivity is from r²SCAN in VASP.", "check_against_measurements": {"summary": "This method failed its check, against internal photoemission from one group on 12 channels and photoemission from seven groups on silicon. Between channels, a change in the insulator's conduction edge over the channel's valence edge was 0.68 eV off (root mean square), where 0.5 was allowed and predicting no change gives 0.70. A change of insulator was 0.69 eV off for electrons, against 0.64, and 0.87 for holes, against 0.92. Without silica, both were about twice as far off as predicting no change. Against internal photoemission, the conduction edges of insulators other than silica lay 0.5 eV too low on silicon, on average, and 0.5 eV too high on germanium. Barriers for holes were 0.7 eV too high on average, and Al₂O₃'s and HfO₂'s on silicon 0.9 to 2.3 eV too high. Nine of the alloy channels weren't compared, SiGe among them. The channel's gap, which the barrier for electrons subtracts, is unchecked, as are the density, the permittivity and the bonds.", "properties": {}}, "caveats": ["By our own rule, a cell is partly crystallised if its cations' strongest Bragg peak is over half a perfect crystal's. Glassy ones have 0.15 to 0.4 of it, and some lie between.", "The hybrid's gaps of these glasses can miss those of real films by about 2 eV either way. Silica's is 9.9 eV against a measured 8.9 (Afanas'ev and Stesmans, 2000)."], "quench_ps": 13.8, "partly_crystallised": false, "density_g_cm3": 3.635, "optical_permittivity_zz": 3.807, "gap_ev": {"r2scan": 3.628, "hse06": 4.669, "dielectric_dependent_pbe0": 5.551, "dielectric_dependent_pbe0_with_vibrations": 5.167}, "cations": {"Nb": {"anions_around": 5.125, "median_bond_angstrom": 1.931}, "Si": {"anions_around": 4.0, "median_bond_angstrom": 1.623}}, "largest_force_left_ev_angstrom": 0.051, "structure_from_learned_potential": {"lattice_angstrom": [[11.781, 0.0, 0.0], [0.0, 11.781, 0.0], [0.0, 0.0, 11.781]], "sites_fractional": [["O", 0.1085, 0.0239, 0.209], ["O", 0.6451, 0.5529, 0.7407], ["O", 0.2276, 0.2866, 0.5821], ["O", 0.3091, 0.9718, 0.2813], ["Nb", 0.6518, 0.3565, 0.2256], ["Si", 0.5257, 0.4775, 0.4686], ["O", 0.7489, 0.2662, 0.132], ["Nb", 0.4294, 0.9851, 0.3795], ["O", 0.0834, 0.4468, 0.7501], ["O", 0.4023, 0.7656, 0.1527], ["Nb", 0.687, 0.8323, 0.9656], ["O", 0.288, 0.3691, 0.3589], ["O", 0.172, 0.5305, 0.5648], ["O", 0.2812, 0.6585, 0.3365], ["O", 0.6447, 0.7249, 0.5806], ["Nb", 0.7212, 0.946, 0.2577], ["Nb", 0.6827, 0.8561, 0.6929], ["Nb", 0.8886, 0.7568, 0.3806], ["O", 0.661, 0.5083, 0.1978], ["Nb", 0.4146, 0.1987, 0.8398], ["O", 0.5485, 0.8989, 0.6322], ["O", 0.6226, 0.7812, 0.8306], ["O", 0.8481, 0.2889, 0.5378], ["Nb", 0.0483, 0.482, 0.0968], ["O", 0.6378, 0.4373, 0.9983], ["O", 0.3553, 0.0208, 0.517], ["O", 0.5074, 0.2925, 0.1727], ["O", 0.2826, 0.1768, 0.2037], ["O", 0.8486, 0.4704, 0.668], ["O", 0.7641, 0.1525, 0.7119], ["O", 0.4243, 0.5431, 0.1525], ["O", 0.4958, 0.5664, 0.922], ["O", 0.9673, 0.6757, 0.2889], ["Nb", 0.7537, 0.5807, 0.6128], ["O", 0.0099, 0.8623, 0.0884], ["O", 0.1751, 0.5055, 0.1884], ["O", 0.4656, 0.3529, 0.8032], ["O", 0.6383, 0.7067, 0.0552], ["O", 0.2236, 0.6147, 0.7638], ["O", 0.8394, 0.6462, 0.4879], ["O", 0.9596, 0.2378, 0.3026], ["Nb", 0.5587, 0.566, 0.0653], ["Nb", 0.8357, 0.2995, 0.6919], ["Nb", 0.4866, 0.7424, 0.5518], ["O", 0.5712, 0.1445, 0.8317], ["O", 0.1877, 0.7263, 0.098], ["O", 0.762, 0.0845, 0.3252], ["Si", 0.1188, 0.5619, 0.6887], ["O", 0.7301, 0.929, 0.1023], ["Nb", 0.0981, 0.317, 0.8463], ["Si", 0.0622, 0.7439, 0.0449], ["O", 0.0635, 0.7478, 0.9076], ["O", 0.7347, 0.8062, 0.3332], ["O", 0.3945, 0.1845, 0.9817], ["O", 0.4585, 0.8372, 0.4216], ["O", 0.0121, 0.2317, 0.9601], ["O", 0.3433, 0.075, 0.7494], ["O", 0.5287, 0.916, 0.0034], ["Nb", 0.9452, 0.763, 0.7966], ["Nb", 0.8509, 0.204, 0.394], ["O", 0.443, 0.6688, 0.6909], ["O", 0.2234, 0.873, 0.7685], ["O", 0.9765, 0.258, 0.7461], ["Nb", 0.271, 0.4077, 0.5157], ["O", 0.9692, 0.9038, 0.742], ["O", 0.5187, 0.3982, 0.3552], ["O", 0.9416, 0.3703, 0.1119], ["O", 0.1183, 0.4325, 0.9675], ["Nb", 0.9602, 0.9636, 0.5789], ["O", 0.7332, 0.3173, 0.3522], ["O", 0.9296, 0.0859, 0.4914], ["O", 0.3656, 0.7701, 0.9113], ["O", 0.7111, 0.9703, 0.8302], ["O", 0.7157, 0.3491, 0.7983], ["O", 0.8077, 0.7197, 0.7117], ["O", 0.9876, 0.6268, 0.0667], ["Si", 0.7043, 0.1095, 0.8289], ["O", 0.9079, 0.9168, 0.2754], ["O", 0.2362, 0.2593, 0.828], ["Nb", 0.3887, 0.8652, 0.0366], ["O", 0.9888, 0.8439, 0.4838], ["Si", 0.2407, 0.0461, 0.1846], ["O", 0.6521, 0.4868, 0.5226], ["O", 0.8351, 0.7894, 0.9235], ["O", 0.3351, 0.821, 0.6094], ["O", 0.5657, 0.9787, 0.2846], ["O", 0.7983, 0.9295, 0.605], ["Nb", 0.3166, 0.7401, 0.7618], ["Nb", 0.3934, 0.2712, 0.2816], ["Si", 0.9883, 0.9657, 0.1754], ["Nb", 0.8801, 0.2108, 0.0522], ["O", 0.7847, 0.1585, 0.9337], ["Nb", 0.2899, 0.632, 0.1949], ["O", 0.9191, 0.0723, 0.1166], ["O", 0.1205, 0.0122, 0.6096], ["O", 0.4844, 0.6109, 0.4584], ["O", 0.4485, 0.1603, 0.3707], ["O", 0.2825, 0.9861, 0.0675], ["Nb", 0.5914, 0.4446, 0.8399], ["O", 0.4275, 0.4246, 0.5536], ["Nb", 0.269, 0.9781, 0.6503], ["O", 0.0226, 0.659, 0.6937]]}, "structure_after_r2scan": {"lattice_angstrom": [[11.441, 0.123, 0.057], [0.123, 11.606, -0.542], [0.057, -0.542, 12.241]], "sites_fractional": [["O", 0.1263, 0.0245, 0.2176], ["O", 0.6425, 0.5542, 0.7501], ["O", 0.2301, 0.222, 0.5638], ["O", 0.3434, 0.9594, 0.2554], ["Nb", 0.654, 0.3712, 0.2445], ["Si", 0.5012, 0.4662, 0.4877], ["O", 0.7481, 0.2882, 0.1391], ["Nb", 0.4445, 0.9768, 0.3747], ["O", 0.0646, 0.4881, 0.7944], ["O", 0.4347, 0.7364, 0.1212], ["Nb", 0.6905, 0.8316, 0.9656], ["O", 0.2754, 0.3505, 0.3669], ["O", 0.1258, 0.4615, 0.5799], ["O", 0.2931, 0.7095, 0.3123], ["O", 0.6358, 0.7204, 0.5821], ["Nb", 0.7532, 0.9497, 0.2513], ["Nb", 0.6702, 0.8545, 0.7021], ["Nb", 0.8753, 0.7049, 0.3768], ["O", 0.6549, 0.523, 0.2126], ["Nb", 0.4091, 0.2069, 0.8356], ["O", 0.5323, 0.902, 0.6496], ["O", 0.6233, 0.7762, 0.8348], ["O", 0.7996, 0.2623, 0.5593], ["Nb", 0.0282, 0.5143, 0.1305], ["O", 0.6518, 0.4609, 0.0049], ["O", 0.3532, 0.008, 0.5027], ["O", 0.519, 0.2858, 0.1851], ["O", 0.2994, 0.1695, 0.1978], ["O", 0.8471, 0.4657, 0.6612], ["O", 0.788, 0.1445, 0.74], ["O", 0.4272, 0.5306, 0.1611], ["O", 0.4921, 0.5778, 0.9425], ["O", 0.9484, 0.6092, 0.2696], ["Nb", 0.7423, 0.5726, 0.6216], ["O", 0.0375, 0.8842, 0.0583], ["O", 0.1723, 0.5299, 0.1976], ["O", 0.4726, 0.3621, 0.8152], ["O", 0.6625, 0.7125, 0.0547], ["O", 0.2316, 0.6054, 0.7166], ["O", 0.8187, 0.613, 0.4779], ["O", 0.9889, 0.2586, 0.3851], ["Nb", 0.5618, 0.5828, 0.0827], ["Nb", 0.8364, 0.296, 0.7069], ["Nb", 0.476, 0.7453, 0.5456], ["O", 0.5719, 0.1504, 0.828], ["O", 0.213, 0.7356, 0.0725], ["O", 0.7843, 0.1032, 0.2991], ["Si", 0.1044, 0.5496, 0.6888], ["O", 0.7317, 0.94, 0.1035], ["Nb", 0.0946, 0.35, 0.8646], ["Si", 0.0824, 0.7536, 0.019], ["O", 0.0821, 0.7451, 0.8852], ["O", 0.7606, 0.7976, 0.3206], ["O", 0.3803, 0.1837, 0.9678], ["O", 0.4821, 0.829, 0.4204], ["O", 0.9917, 0.2542, 0.9481], ["O", 0.3362, 0.0931, 0.7298], ["O", 0.5254, 0.9077, 0.0024], ["Nb", 0.9487, 0.7682, 0.787], ["Nb", 0.8506, 0.2142, 0.4126], ["O", 0.4447, 0.6915, 0.6932], ["O", 0.2215, 0.8964, 0.7533], ["O", 0.9916, 0.2828, 0.7408], ["Nb", 0.2479, 0.3572, 0.5203], ["O", 0.9657, 0.9023, 0.7284], ["O", 0.5128, 0.3919, 0.3685], ["O", 0.9445, 0.3796, 0.1302], ["O", 0.1061, 0.4457, 0.9985], ["Nb", 0.9421, 0.9475, 0.5657], ["O", 0.7511, 0.3385, 0.3583], ["O", 0.9019, 0.0614, 0.4834], ["O", 0.3516, 0.7747, 0.89], ["O", 0.7087, 0.9682, 0.8358], ["O", 0.7324, 0.3623, 0.8165], ["O", 0.8039, 0.7172, 0.7077], ["O", 0.9984, 0.6536, 0.0595], ["Si", 0.7068, 0.1096, 0.8407], ["O", 0.925, 0.9227, 0.2443], ["O", 0.2389, 0.2948, 0.8296], ["Nb", 0.3853, 0.8461, 0.0258], ["O", 0.9663, 0.8155, 0.4662], ["Si", 0.2592, 0.0374, 0.1802], ["O", 0.6285, 0.4778, 0.542], ["O", 0.8461, 0.7957, 0.9156], ["O", 0.3182, 0.8166, 0.5905], ["O", 0.5974, 0.9731, 0.3144], ["O", 0.7824, 0.9206, 0.6103], ["Nb", 0.3012, 0.7482, 0.7425], ["Nb", 0.4012, 0.2639, 0.2876], ["Si", 0.0075, 0.98, 0.1586], ["Nb", 0.881, 0.2256, 0.0543], ["O", 0.7714, 0.1572, 0.954], ["Nb", 0.2977, 0.6401, 0.1838], ["O", 0.9469, 0.0965, 0.1136], ["O", 0.1046, 0.0005, 0.5912], ["O", 0.452, 0.5974, 0.4733], ["O", 0.4514, 0.1528, 0.3713], ["O", 0.2836, 0.9766, 0.058], ["Nb", 0.5914, 0.4613, 0.8555], ["O", 0.4029, 0.4047, 0.5599], ["Nb", 0.2601, 0.9871, 0.6335], ["O", 0.0199, 0.6595, 0.6746]]}, "run_times": ["r²SCAN and HSE06 on the channel's crystal in our DFT code (8 atoms): 26 s on 16 vCPUs (Intel Xeon).", "melt and quench of the insulator on the channel with PET-MAD, 10 runs (223 atoms): 582 to 1,445 s each on 16 vCPUs (AMD EPYC, Intel Xeon).", "r²SCAN relaxation of the stack in our DFT code, 10 runs (223 atoms): 152 to 342 s each on 16 vCPUs (AMD EPYC, Intel Xeon).", "melt, quench and vibrations of the glass with PET-MAD, on its energy's gradient, 6 runs (102 atoms): 3,851 to 4,042 s each on 4 vCPUs (AMD EPYC).", "r²SCAN relaxation of the glass in our DFT code, 6 runs (102 atoms): 176 to 1,251 s each on 16 vCPUs (AMD EPYC, Intel Xeon).", "levels of the glass in our DFT code, once with HSE06 and twice with dielectric-dependent PBE0, 6 runs (102 atoms): 224 to 452 s each on 16 vCPUs (AMD EPYC, Intel Xeon)."]}